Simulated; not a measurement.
{"formula": "Ca2Rh3IrAs4", "space_group": "P-4m2", "property": "relaxed structure and formation energy", "method": {"name": "r²SCAN", "program": "dft", "known_error": "On compounds other than oxides and halides in our tests, it missed measured formation enthalpies by 0.06 eV per atom and volumes by 1.6% on average. Its competing phases and elements may have used any of our builds. Put on one zero, their energies agreed within 0.13 meV per atom in nine of ten, but about one magnetic run in fifty ended in another state."}, "notes": ["A learned potential took the relaxation's first steps, and DFT finished it. No distortion of lower symmetry was looked for, except any that an order of spins or orbitals brings, so the crystal may be unstable against one.", "The values with spin–orbit coupling rest on a further run, with no atom moved. All the others leave it out.", "The hull is built from a list of measured and predicted phases of these elements, in the same method. Most of those were relaxed by a learned potential and then loosely by DFT, which in a few left the potential's cell as it was.", "In our tests the cohesive energies of 22 transition metals missed by 0.4 eV per atom on average, and a compound carries its elements' errors in proportion.", "The states at the Fermi level are averaged over about 0.1 eV.", "A label such as Rh1 counts that element's sites, in the structure's order.", "Our list of phases has no other structure of this formula, so none was compared."], "structure": {"cell": {"a": 4.209, "c": 10.078}, "sites": [["Ca", "2g", 0, 0.5, 0.2563], ["Rh", "1a", 0, 0, 0], ["Rh", "2g", 0, 0.5, 0.6243], ["Ir", "1b", 0.5, 0.5, 0], ["As", "1c", 0.5, 0.5, 0.5], ["As", "1d", 0, 0, 0.5], ["As", "2g", 0, 0.5, 0.8638]], "relaxed_in": "r²SCAN", "before_relaxation": {"source": "a calculated one from the Alexandria database", "space_group": "P-4m2", "cell": {"a": 4.227, "c": 10.248}, "sites": [["Ca", "2g", 0, 0.5, 0.2552], ["Rh", "1a", 0, 0, 0], ["Rh", "2g", 0, 0.5, 0.6276], ["Ir", "1b", 0.5, 0.5, 0], ["As", "1c", 0.5, 0.5, 0.5], ["As", "1d", 0, 0, 0.5], ["As", "2g", 0, 0.5, 0.8647]]}}, "values": {"formation_energy_eV_per_atom": -0.791, "energy_above_hull_meV_per_atom": 62, "cohesive_energy_eV_per_atom": 4.7, "band_gap_eV": 0.0, "states_at_fermi_level_per_eV_per_atom": 0.43, "unenhanced_sommerfeld_coefficient_mJ_per_K2_per_mol_of_atoms": 1.0, "density_g_per_cm3": 8.19, "volume_Å3_per_atom": 17.86, "magnetic_order": "none", "formation_energy_with_spin_orbit_eV_per_atom": -0.786, "band_gap_with_spin_orbit_eV": 0.0, "states_at_fermi_level_with_spin_orbit_per_eV_per_atom": 0.43, "dimensions_of_bonding": 3, "is_polar": false, "nearest_neighbours_Å": {"Rh–As": 2.41, "Ir–As": 2.51, "Ca–Rh": 3.21}, "neighbours": {"Ca": "6 Rh (4 at 3.21 and 2 at 3.33 Å), 8 As (4 at 3.21 and 4 at 3.23 Å) and 2 Ir at 3.33 Å", "Rh1": "4 As at 2.51 Å, 4 Ir at 2.98 Å and 4 Ca at 3.33 Å [RhAs₄ tetrahedron, angles 107 to 114°]", "Rh2": "5 As (1 at 2.41 and 4 at 2.45 Å) and 4 Ca at 3.21 Å [distorted RhAs₅ square pyramid]", "Ir": "4 As at 2.51 Å, 4 Rh at 2.98 Å and 4 Ca at 3.33 Å [IrAs₄ tetrahedron, angles 107 to 114°]", "As1 and As2": "4 Rh at 2.45 Å and 4 Ca at 3.23 Å", "As3": "3 Rh (1 at 2.41 and 2 at 2.51 Å), 2 Ir at 2.51 Å and 4 Ca at 3.21 Å"}, "shortest_distances_of_other_pairs_Å": {"Rh–Rh": 3.89}, "lowest_mixture_of_other_formulas": [{"formula": "Ca5Rh19As12", "space_group": "P-62m", "share_of_atoms": 0.568, "formation_energy_eV_per_atom": -0.804, "structure_is_by_analogy": true}, {"formula": "Ca4As3", "space_group": "Pbam", "share_of_atoms": 0.165, "formation_energy_eV_per_atom": -1.372, "structure_is_from": "the Materials Project"}, {"formula": "IrAs2", "space_group": "P2_1/c", "share_of_atoms": 0.14, "formation_energy_eV_per_atom": -0.555, "structure_is_from": "the Materials Project"}, {"formula": "Ca4Ir8As7", "space_group": "P2_1/m", "share_of_atoms": 0.127, "formation_energy_eV_per_atom": -0.728, "structure_is_from": "the Materials Project"}], "energy_above_that_mixture_meV_per_atom": 62}, "notes_on_the_results": {"notes": ["Through its 8 As, Ca shares faces with 4 Ca and 5 Rh, edges with 4 Ca, 2 Rh and 2 Ir, and corners with 4 Ca, 8 Rh and 4 Ir. Through its 4 As, Rh1 shares edges with 4 Ca and 4 Ir, and corners with 8 Ca and 8 Rh (Rh–As–Rh 114 to 123°). Through its 5 As, Rh2 shares faces with 5 Ca, edges with 4 Rh, and corners with 4 Ca, 6 Rh (Rh–As–Rh 118 to 123°) and 2 Ir. Through its 4 As, Ir shares edges with 4 Ca and 4 Rh, and corners with 8 Ca, 4 Rh and 4 Ir (Ir–As–Ir 114°).", "The formation energy is relative to fcc Ca, fcc Rh, fcc Ir and black As (not its usual form).", "No lower state came from starting with parallel or opposed spins."]}, "run_times": {"relaxation_and_ground_state": ["The learned potential PET-MAD, first guess at the structure, which DFT may not use (10 atoms): 15 s on 4 vCPUs (AMD EPYC).", "r²SCAN single point, 9 runs (10 atoms): from 17 s (196 k-points, light settings) to 50 s (196 k-points, spin-polarised, light settings) on 4 vCPUs (AMD EPYC), summing to 4.4 min.", "r²SCAN single point, 3 runs (20 atoms, spin-polarised, light settings): from 18 s (98 k-points) to 43 s (108 k-points) on 16 vCPUs (AMD EPYC), summing to 80 s.", "r²SCAN relaxation (10 atoms, 200 k-points, 6 steps): 31 s on 4 vCPUs (AMD EPYC).", "r²SCAN single point with band energies (10 atoms, 256 k-points, bands at 126 k-points): 16 s on 16 vCPUs (AMD EPYC).", "r²SCAN single point with density of states (10 atoms, 147 k-points, 1,176-point k-mesh for the density of states): 31 s on 4 vCPUs (AMD EPYC).", "r²SCAN+SOC single point with density of states (10 atoms, 147 k-points, 1,176-point k-mesh for the density of states): 40 s on 16 vCPUs (AMD EPYC).", "Together these used 59 vCPU-minutes."]}}